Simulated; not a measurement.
{"formula": "C18H22I2N2O7", "space_group": "C2", "property": "effective masses", "method": {"name": "r²SCAN+rVV10 without spin–orbit coupling or phonons, as the bare bands' conductivity masses, averaged over each edge's carriers at 300 K", "program": "The DFT code and BoltzTraP2 26.3.1"}, "notes": ["A carrier's mass is the harmonic mean over directions.", "The distance to the next band is the least at one k-point, among the states within 0.1 eV of the edge.", "Spin–orbit coupling on its heavy atoms can change the masses markedly.", "Values are capped at 50 mₑ. A heavier mass is only rough, and the interpolation's noise can make it far too light.", "Coordinates of k are in the reciprocal axes of the conventional cell.", "The remaining notes are on the crystal's structure and ground state.", "In a crystal of molecules, the gap in r²SCAN+rVV10 was typically 35 to 45% narrower than by G₀W₀ in our tests."], "caution": "Some of these results are doubtful; see the notes after them.", "values": {"electron_mass_mₑ": 6.9, "electron_masses_by_direction_mₑ": {"at 27° from c": 4.4, "along b": 6.3, "along [101]": 18}, "electron_density_of_states_mass_mₑ": 6.6, "effective_density_of_conduction_states_at_300_K_per_cm3": 4.3e+20, "conduction_bottom_at": "Γ", "distance_to_the_next_conduction_band_eV": 0.05, "hole_mass_mₑ": 10, "hole_masses_by_direction_mₑ": {"along b": 4.9, "along c": 12, "normal to the bc plane": "over 50"}, "hole_density_of_states_mass_mₑ": 11, "effective_density_of_valence_states_at_300_K_per_cm3": 9.8e+20, "valence_top_at": "zone-boundary point k = (0.5, 0.5, 0)", "distance_to_the_next_valence_band_eV": 0.0}, "structure": {"cell": {"a": 18.594, "b": 5.871, "c": 9.484, "beta": 91.02}, "sites": [["C", "4c", 0.0733, 0, 0.237], ["C", "4c", 0.094, 0.2197, 0.4616], ["C", "4c", 0.1115, 0.0339, 0.3768], ["C", "4c", 0.1197, 0.0461, 0.1076], ["C", "4c", 0.1254, 0.2455, 0.5946], ["C", "4c", 0.1562, 0.2779, 0.1196], ["C", "4c", 0.1628, 0.8792, 0.4278], ["C", "4c", 0.1778, 0.093, 0.6437], ["C", "4c", 0.197, 0.911, 0.5574], ["H", "4c", 0.0272, 0.1146, 0.2292], ["H", "4c", 0.0348, 0.5656, 0.0449], ["H", "4c", 0.0524, 0.8265, 0.2287], ["H", "4c", 0.0541, 0.3411, 0.4242], ["H", "4c", 0.0856, 0.0406, 0.0126], ["H", "4c", 0.1537, 0.7019, 0.1046], ["H", "4c", 0.1748, 0.7262, 0.3684], ["H", "4c", 0.2017, 0.8737, -0.0011], ["H", "4c", 0.2155, 0.8861, 0.1682], ["H", "4c", 0.2365, 0.7889, 0.5958], ["H", "4c", 0.2373, -0.0124, 0.8015], ["O", "2a", 0, 0.6677, 0], ["O", "4c", 0.1163, 0.4489, 0.1272], ["O", "4c", 0.2071, 0.1229, 0.7737], ["O", "4c", 0.224, 0.2782, 0.127], ["N", "4c", 0.1756, 0.8669, 0.0933], ["I", "4c", 0.0873, 0.4924, 0.7349]], "relaxed_in": "r²SCAN+rVV10", "starting_structure": "a measured one from the Crystallography Open Database"}, "ground_state": {"method": "r²SCAN+rVV10", "program": "dft", "energy_above_hull_meV_per_atom": 198, "magnetic_order": "none"}, "notes_on_the_results": {"notes": ["Holes, whose edge lies at the zone-boundary point k = (0.5, 0.5, 0): 4.90 mₑ along b, 11.5 along c and 290 normal to the bc plane, with a harmonic mean of 10.2. Their density-of-states mass, with all bands and valleys, is 11.5 mₑ. At the edge's own wavevector, the next band lies 0.02 eV lower. Among the states within 0.1 eV of the edge, that vertical distance falls to zero.", "HSE06 puts the conduction bottom near k = (0.85, 0.19, −0.48), so the electrons' masses may differ from these.", "With spin–orbit coupling the conduction bottom is at a point near k = (0.17, 0, 0), so the electrons' masses may differ from these."], "on_the_method": {"known_error": "We have no test on crystals of molecules or on bands as narrow as its electrons' and holes', whose masses depend strongly on the functional, and whose real carriers often hop as small polarons."}}, "run_times": {"this_property": ["r²SCAN+rVV10 single point with band energies, 5 runs (51 atoms, 24 k-points): from 12 s (bands at 36 k-points) to 84 s (bands at 320 k-points) on 16 vCPUs (AMD EPYC), summing to 3.4 min.", "BoltzTraP2, band interpolation and Boltzmann transport (51 atoms, 7 bands, 274 irreducible k-points): 5 s on 4 vCPUs (AMD EPYC).", "Together these used 54 vCPU-minutes."]}}